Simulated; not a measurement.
{"formula": "BaNiRuO6", "space_group": "C2", "property": "piezoelectric response", "method": {"name": "r²SCAN+U (U = 2.4 eV on Ni), from the Berry phases and stresses of strained cells, the Born charges and the vibrations at Γ, at 0 K", "program": "dft", "known_error": "In our tests of r²SCAN on three crystals like wurtzite, d₃₃ was 2 to 20% from the measured one, and a soft crystal's coefficients, or those whose electrons' and atoms' parts largely cancel, can be much further off; none of those tests was on a magnet."}, "notes": ["The remaining notes are on the crystal's structure and ground state.", "r²SCAN+U can choose the wrong magnetic order, or give one to a crystal that really has none."], "caution": "Some of these results are doubtful; see the notes after them.", "structure": {"cell": {"a": 5.057, "b": 9.005, "c": 5.593, "beta": 91.35}, "sites": [["Ba", "2a", 0, 0, 0], ["Ni", "2b", 0, 0.3343, 0.5], ["Ru", "2b", 0, 0.6676, 0.5], ["O", "4c", 0.099, 0.5127, 0.3059], ["O", "4c", 0.201, 0.8077, 0.3139], ["O", "4c", 0.2096, 0.207, 0.3013]], "relaxed_in": "r²SCAN+U (U = 2.4 eV on Ni)", "starting_structure": "a calculated one from the Alexandria database"}, "values": {"largest_longitudinal_e_C_per_m2": null, "largest_longitudinal_d_pC_per_N": null, "largest_shear_d_pC_per_N": null, "size_of_hydrostatic_d_pC_per_N": null, "largest_longitudinal_g_mV_m_per_N": null, "largest_thickness_coupling_k2_percent": null, "largest_shear_thickness_coupling_k2_percent": null, "largest_clamped_film_e31f_C_per_m2": null, "largest_harvesting_figure_GPa": null, "e_C_per_m2": null, "d_pC_per_N": null}, "ground_state": {"method": "r²SCAN+U", "program": "dft", "energy_above_hull_meV_per_atom": 85, "magnetic_order": "antiferromagnetic"}, "notes_on_the_results": {"notes": ["No reliable coefficients were found. A vibration at Γ is imaginary, at 82i cm⁻¹, so in r²SCAN+U the crystal would distort, unless zero-point motion or heat holds it. The response to a strain is given only at a minimum. That vibration's kinetic energy is 88% O and 11% Ba. Moving the atoms along the vibration at 82i cm⁻¹ would lower the space group to P1.", "The remaining notes are on the crystal's structure and ground state.", "The crystal has moments on Ru, which has no U, and in our tests on such compounds the gap in r²SCAN+U was typically a third of HSE06's.", "The ground state leaves out spin–orbit coupling, which is strong on Ru, and can change or remove the moments, and with them the order and any gap."]}, "run_times": {"this_property": ["r²SCAN+U finite-difference Γ-point phonons with their ground state (18 atoms, 144 k-points, spin-polarised): 20 min on 16 vCPUs (Intel Xeon).", "r²SCAN+U single point with Berry-phase polarisation, 28 runs (18 atoms, 200 k-points, spin-polarised): 17 s to 2.5 min each on 16 vCPUs, summing to 32 min.", "HSE06 single point (18 atoms, 36 k-points, spin-polarised): 4.9 min on 16 vCPUs (AMD EPYC).", "HSE06 DFPT permittivity and Born charges with their ground state (18 atoms, 36 k-points, further k-points of its own for the field's response, spin-polarised): 20 min on 32 vCPUs (Intel Xeon).", "Together these used 26 vCPU-hours."]}}